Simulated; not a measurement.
{"formula": "Rh2PtGa2", "space_group": "P-3m1", "property": "relaxed structure and formation energy", "method": {"name": "r²SCAN", "program": "our DFT code", "known_error": "On alloys and other crystals with few anions or none in our tests, it missed measured formation enthalpies by 0.05 eV per atom and volumes by 1.5% on average. Its competing phases and elements may have used any of our builds. Put on one zero, their energies agreed within 0.13 meV per atom in nine of ten, but about one magnetic run in fifty ended in another state."}, "notes": ["A learned potential took the relaxation's first steps, and DFT finished it. No distortion of lower symmetry was looked for, except any that an order of spins or orbitals brings, so the crystal may be unstable against one.", "The values with spin–orbit coupling rest on a further run, with no atom moved. All the others leave it out. In our tests on six compounds, our DFT code and VASP differed by 0.01 eV per atom on average in the coupling's effect on the formation energy.", "The hull is built from a list of measured and predicted phases of these elements, in the same method. Most of those were relaxed by a learned potential and then loosely by DFT, which in a few left the potential's cell as it was.", "In our tests the cohesive energies of 22 transition metals missed by 0.4 eV per atom on average, and a compound carries its elements' errors in proportion.", "The states at the Fermi level are averaged over about 0.1 eV.", "The formation energy is relative to fcc Rh, fcc Pt and α-Ga.", "Our list of phases has no other structure of this formula, so none was compared."], "values": {"formation_energy_eV_per_atom": -0.537, "energy_above_hull_meV_per_atom": 83, "cohesive_energy_eV_per_atom": 4.99, "band_gap_eV": 0.0, "states_at_fermi_level_per_eV_per_atom": 0.42, "unenhanced_sommerfeld_coefficient_mJ_per_K2_per_mol_of_atoms": 1.0, "density_g_per_cm3": 11.77, "volume_Å3_per_atom": 15.24, "magnetic_order": "none", "formation_energy_with_spin_orbit_eV_per_atom": -0.522, "band_gap_with_spin_orbit_eV": 0.0, "states_at_fermi_level_with_spin_orbit_per_eV_per_atom": 0.42, "dimensions_of_bonding": 3, "is_polar": false, "nearest_neighbours_Å": {"Rh–Ga": 2.46, "Pt–Ga": 2.6}, "neighbours": {"Rh": "5 Ga (1 at 2.46, 3 at 2.48 and 1 at 2.68 Å), 3 Pt at 2.91 Å and 3 Rh at 2.99 Å", "Pt": "6 Ga at 2.60 Å and 6 Rh at 2.91 Å", "Ga": "5 Rh (1 at 2.46, 3 at 2.48 and 1 at 2.68 Å) and 3 Pt at 2.60 Å"}, "shortest_distances_of_other_pairs_Å": {"Ga–Ga": 3.13}, "lowest_mixture_of_other_formulas": [{"formula": "RhPtGa", "space_group": "Pnma", "share_of_atoms": 0.6, "formation_energy_eV_per_atom": -0.548, "structure_is_by_analogy": true}, {"formula": "RhGa", "space_group": "Pm-3m", "share_of_atoms": 0.4, "formation_energy_eV_per_atom": -0.727, "structure_is_from": "the Materials Project"}], "energy_above_that_mixture_meV_per_atom": 83}, "structure": {"cell": {"a": 4.142, "c": 5.13}, "sites": [["Rh", "2d", "1/3", "2/3", 0.3247], ["Pt", "1a", 0, 0, 0], ["Ga", "2d", "1/3", "2/3", 0.8033]], "relaxed_in": "r²SCAN", "before_relaxation": {"source": "a calculated one from the Alexandria database", "space_group": "P-3m1", "cell": {"a": 4.192, "c": 5.171}, "sites": [["Rh", "2d", "1/3", "2/3", 0.3242], ["Pt", "1a", 0, 0, 0], ["Ga", "2d", "1/3", "2/3", 0.8038]]}}, "notes_on_the_results": {"notes": ["No lower state came from starting with parallel spins."]}, "run_times": {"relaxation_and_ground_state": ["The learned potential PET-MAD, first guess at the structure, which DFT may not use (5 atoms): 15 s on 4 vCPUs (AMD EPYC).", "Our DFT code, r²SCAN single point, 5 runs (5 atoms): from 8 s (525 k-points, light settings) to 15 s (1,152 k-points) on 4 vCPUs (Intel Xeon), summing to 57 s.", "Our DFT code, r²SCAN relaxation (5 atoms, 486 k-points, 4 steps): 12 s on 4 vCPUs (Intel Xeon).", "Our DFT code, r²SCAN single point with band energies (5 atoms, 800 k-points, bands at 330 k-points): 19 s on 4 vCPUs (Intel Xeon).", "Our DFT code, r²SCAN single point with density of states (5 atoms, 288 k-points, 2,304-point k-mesh for the density of states): 16 s on 4 vCPUs (Intel Xeon).", "Our DFT code, r²SCAN+SOC single point with density of states (5 atoms, 288 k-points, 2,304-point k-mesh for the density of states): 19 s on 16 vCPUs (Intel Xeon).", "Together these used 13 vCPU-minutes."]}}